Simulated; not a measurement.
{"formula": "K3HoBi2Se6", "space_group": "C2/m", "property": "refractive index and optical absorption", "method": {"name": "r²SCAN+rVV10 by independent particles, moved to HSE06's gap, without excitons, local fields, phonons or spin–orbit coupling", "program": "Our DFT code (and our DFT code for the ground state's spin–orbit coupling)", "known_error": "We have no test with 4f electrons held in the core, and in our tests on 54 other crystals with direct gaps over 1.2 eV, it missed the refractive index measured below the gap by 3% on average."}, "notes": ["If p, d or f levels of Bi form a band edge, spin–orbit coupling mixes them, which can brighten a weak or forbidden transition, though not one that parity forbids. The 4f electrons of Ho are held in the core, so every transition from or to them is missing, and the real crystal can absorb light below these onsets.", "The onsets share the error of HSE06's gap. In our tests on 56 compounds of Tl, Pb or Bi, HSE06 without spin–orbit coupling missed the measured gap by 0.5 eV on average, and was usually too wide.", "Coordinates of k are in the reciprocal axes of the conventional cell.", "The remaining notes are on the crystal's structure and ground state.", "Ho is calculated as trivalent, with its 4f electrons held in the core, so their moment and levels are left out. Its PAW file is pslibrary's, regenerated with an added f projector that was set by agreement with VASP.", "Without spin–orbit coupling, the gap in r²SCAN+rVV10 of a compound of Pb, Bi or Po can be far wider than the real one, as it is in PbTe and Bi₂Te₃.", "With spin–orbit coupling a gap in r²SCAN+rVV10 is usually too narrow, so it needn't be nearer the real one than the gap without."], "structure": {"cell": {"a": 7.331, "b": 12.695, "c": 7.957, "beta": 107.88}, "sites": [["K", "2a", 0, 0, 0], ["K", "4g", 0, 0.3298, 0], ["Ho", "2d", 0, 0.5, 0.5], ["Bi", "4h", 0, 0.1662, 0.5], ["Se", "4i", 0.2462, 0, 0.7129], ["Se", "8j", 0.2329, 0.3375, 0.7116]], "relaxed_in": "r²SCAN+rVV10", "starting_structure": "a calculated one from the Alexandria database"}, "values": {"refractive_index_at_long_wavelengths": 2.71, "electronic_permittivity": 7.38, "refractive_index_at_589_nm": 3.04, "refractive_index_at_589_nm_by_polarisation": {"perpendicular to the ab plane": 2.76, "along a": 3.18, "along b": 3.18}, "birefringence_at_long_wavelengths": 0.266, "birefringence_at_589_nm": 0.418, "abbe_number": null, "onset_of_direct_absorption_at_1_per_μm_eV": 2.94, "onset_above_band_gap_eV": 0.46, "onset_of_direct_absorption_at_10_per_μm_eV": 3.0, "direct_absorption_at_589_nm_per_μm": 0, "efficiency_of_an_ideal_solar_cell_0.5_μm_thick_by_direct_absorption_percent": 5.0}, "ground_state": {"method": "r²SCAN+rVV10", "program": "Our DFT code, and our DFT code for spin–orbit coupling", "energy_above_hull_meV_per_atom": 0, "magnetic_order_without_4f_moments": "none"}, "notes_on_the_results": {"notes": ["Every transition is moved up by 0.29 eV, which makes the least direct gap 2.55 eV, as in HSE06. The band gap in HSE06 is 2.48 eV, and without phonons nothing is absorbed between the two.", "The transition across r²SCAN+rVV10's least direct gap, at the zone-boundary point k = (0, 0, 0.5), is forbidden or nearly so: its Kane energy 2|p|²/m is under 0.01 eV. The first transition at that point whose mean Kane energy is 1 eV or more lies 0.68 eV higher.", "Direct absorption that is under 1 per μm, but can still matter in a thick piece, begins at the least direct gap of 2.55 eV.", "The polarisations' onsets lie close together: their spread, from where one reaches 1 per μm to where all do, is 0.02 eV.", "Up to 10 eV, the mean ε₂, smoothed by 0.1 eV, has peaks of 16 at 4.1 eV, 13 at 4.9 eV, 5.8 at 6.8 eV and 2.4 at 9.6 eV.", "The mean index rises by 0.3444 from 656 to 486 nm, for an Abbe number of 5.9, which doesn't count, since the crystal absorbs at or near those wavelengths.", "The mean indices, the absorption, its onsets and the efficiency are from n and k averaged over the three principal polarisations, whose permittivities are the eigenvalues of the complex tensor. The electronic permittivity is the mean of those eigenvalues in the static limit, and so needn't be the mean index squared.", "Sunlight (AM1.5G) offers 6.5 mA/cm² above the band gap of 2.48 eV, of which a film 500 nm thick on a mirror, with no reflection at its front, absorbs 2.5 by direct transitions. With only the radiative loss of a perfect absorber with that gap, a film's efficiency would be 5.0%.", "Spin–orbit coupling, which is left out, narrows the least direct gap by an estimated 0.58 eV, and may move the onsets by as much. The absorption at 589 nm could then be much stronger. A solar cell's efficiency could be far from this one. That estimate is from r²SCAN's gaps with and without the coupling, in our DFT code.", "The remaining notes are on the crystal's structure and ground state.", "The earlier builds can't add it with PAW files that hold 4f electrons in the core. The two runs' gaps are 1.59 eV with the coupling and 2.19 eV without it, and the gap that is given adds that change to the ground state's own."]}, "run_times": {"this_property": ["Our DFT code, HSE06 single point with band energies (12 atoms, 30 k-points, bands at 5 k-points): 4.5 min on 16 vCPUs (Intel Xeon).", "Our DFT code, r²SCAN+rVV10 single point with independent-particle optics (12 atoms, 48 k-points, 150 bands, k·p interpolation between the k-points): 76 s on 4 vCPUs (Intel Xeon).", "Our DFT code, r²SCAN+rVV10 single point with independent-particle optics (12 atoms, 48 k-points, 1 k-point for the optics, 28 empty bands): 40 s on 4 vCPUs (Intel Xeon).", "Together these used 80 vCPU-minutes."]}}